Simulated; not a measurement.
{"title": "On amorphous HfOF₂, AlCl(CH₃)₂ hands one CH₃ to one Hf atom, and leaves with one of the surface's halogen atoms", "sort": "barrier of a ligand exchange", "process": "A model of a step in thermal atomic layer etching. Materials and reagents are varied systematically, so this pair needn't be a known or workable etch.", "equation": "F* + AlCl(CH₃)₂ → CH₃* + AlFCl(CH₃)", "notation": "A star marks what is bound to the surface. Each gas is the one written molecule, though some would condense or form dimers, as those of Al and Ga do strongly.", "surface": "amorphous HfOF₂. The reacting atom is one of the top Hf atoms, chosen for its bonds to F. It starts with 6 F as neighbours, of which 1 F is terminal. Only paths that hand the ligand to that atom were searched. A deeper search found a form 0.24 eV lower in r²SCAN+rVV10, from which no path was sought.", "series": [{"series": "On fluorides and fluorinated surfaces, AlCl(CH₃)₂ hands one CH₃ to a metal atom, and leaves with one of the surface's halogen atoms", "what_changes": "the surface", "here": "amorphous HfOF₂"}, {"series": "On amorphous HfOF₂, a reagent hands one CH₃ to one Hf atom, and leaves with one of the surface's halogen atoms", "what_changes": "the reagent", "here": "AlCl(CH₃)₂"}], "method": {"slab": "The slab is the lowest of 16 melts that were quenched within about 25 ps by the learned potential PET-MAD with D3(BJ). Both its sides were relaxed in r²SCAN+rVV10 before its lowest atoms were held. For this record DFT relaxed all but the 36 held atoms of the slab's 104 (Hf₂₆O₂₆F₅₂), in a periodic cell of 11.80 by 11.80 Å at 90° (1.39 nm²) that is 27.5 Å high.", "dft": "Plane-wave PAW DFT, with a cutoff of 570 eV (around which the plane waves fade out), the Γ point alone, Gaussian smearing of 0.02 eV and a dipole correction. Each gas is one molecule in a box, at the same cutoff. Structures were converged on r²SCAN+rVV10's own forces, to 0.03 eV/Å unless a doubt says otherwise, by our optimiser, in which a learned potential only chooses the next point. Each energy is then a single point with a search for lower electronic states, magnetic ones included. The values in HSE06-D3(BJ), rev-vdW-DF2, RPBE and ωB97M-V are such single points on r²SCAN+rVV10's structures, and not those methods' own minima or saddles. RPBE has no dispersion term, so can put a state that dispersion binds, as it does a large adsorbed molecule, far too high.", "search": "Paths were searched with the potential PET-MAD (PET-MAD-S 1.6, learned from r²SCAN without spin), with D3(BJ) added. From 30 choices of reacting atoms it relaxed 295 poses with the bonds half made, tried to climb from 56 of them to saddles, and drove the bonds from 20 other starts, and found 47 paths, repeats included. The choices were of these sorts: Al goes to a terminal F of the same Hf atom; Al goes to a bridging F of the same Hf atom; Al goes to a terminal F that isn't bonded to that Hf atom; Al goes to a bridging F that isn't bonded to that Hf atom. 5 of the lowest paths were then tried in DFT. The record gives one that runs downhill from the gas if there is one, and otherwise the lowest, preferring those without side reactions. Each saddle has a negative curvature in DFT, and was followed down on both sides. A lower path, or another reaction altogether, may exist. Any barrier between the gas and the path's start wasn't searched for in DFT. Where a path's products lie above its saddle, it was ranked mostly by their energy in the potential. The potential also searched for deeper bound states, from about 30 starts in which the ligand had already passed. By the potential, none was deep enough for its rise to the products to exceed the path's largest.", "zero_point_terms": "They are harmonic, from the vibrations of 17 atoms at and around the reacting bonds, with all the others held.", "warnings": "The optimiser's points go through the program's interface for dynamics, which can warn of a trajectory's energy whenever the search jumps to an unrelated structure. A real change of electronic state at a given structure shows against its single point, and is then listed as a doubt."}, "known_errors": ["This sort missed our check against the temperatures at which chlorosilanes begin to exchange Cl for F on fluoride powders, which tests only an order. Over 14 cases, the path's highest point over the free reagent in r²SCAN+rVV10 put 16 of 22 like pairs (73%) in the measured order, where the mark was 75% and chance gives 50%. No other reagent or sort of surface was tested. Si(CH₃)₄, which doesn't react, lay above SiCl₄ on 5 of the 5 fluorides that have both values, where the mark was 5 of 6. No single step's measured barrier was found.", "A search with twice the effort and another seed led DFT to a highest saddle or a product over 0.1 eV lower in 8 of 28 repeated cases (by up to 1.19 eV), and to another sort of outcome in 3. On bare oxides alone, it found a lower one in 4 of 7. A finer k-mesh changed 14 cases' energies by 0.003 eV on average (0.4% of their mean size), and by at most 0.01.", "Molecules and crystals passed our check of the changes between like cases, against measured or tabulated enthalpies, which include the vibrations that these energies lack. r²SCAN+rVV10's mean errors, with their shares of the enthalpies' mean size, were 0.17 eV (5%) for 19 sublimations of halides, 0.10 eV (9%) for 13 gaseous dimers and adducts, 0.31 eV (33%) for 9 gas reactions that each exchange two to four F for Cl (half of it from InF₃ alone) and 0.33 eV (35%) for 4 reactions that form gaseous acetylacetonates. In the first two groups its values mostly lie above the enthalpies. On r²SCAN+rVV10's structures the four shares were 4, 8, 50 and 52% in HSE06-D3(BJ); 11, 10, 39 and 46% in rev-vdW-DF2; 43, 42, 41 and 53% in RPBE; 4, 5, 35 and 24% in ωB97M-V.", "Energies are electronic ones, extrapolated to no smearing, with no zero-point, thermal or entropy terms and no spin–orbit coupling. They hold for this slab and coverage, and the slab's size wasn't varied for this case."], "doubts": ["An amorphous surface has many unlike sites, and this is one site of one small model.", "Some of these results are doubtful; see the notes after them."], "reacting_bonds": {"site_and_mechanism": "Al goes to a terminal F of the same Hf atom", "bonds_to_form": ["C107–Hf59", "Al105–F48"], "bonds_to_break": ["Al105–C107"], "bonds_free_to_break_or_stay": ["F48–Hf59"]}, "outcome": "One saddle was found on the path. The step's largest rise is from the path's end to the products apart.", "values": [{"quantity": "barrier", "definition": "The energy of the saddle less that of the adsorbed complex. The path itself starts 1.06 eV above the latter, and no barrier between those two was calculated.", "eV": {"r²SCAN+rVV10": 1.21, "HSE06-D3(BJ)": 1.34, "rev-vdW-DF2": 1.25, "RPBE": 1.19, "ωB97M-V": 1.24}, "agreement": "The slab's 4 methods with dispersion span 0.13 eV, or 11% of r²SCAN+rVV10's value.", "zero_point_term_to_add_eV": {"r²SCAN+rVV10": 0.0}}, {"quantity": "saddle's energy from the gas", "definition": "The energy of the saddle less that of the reactants apart. It's negative where the saddle lies below the gas's level.", "eV": {"r²SCAN+rVV10": -0.8, "HSE06-D3(BJ)": -0.66, "rev-vdW-DF2": -0.39, "RPBE": 0.73, "ωB97M-V": -0.78}, "agreement": "The slab's 4 methods with dispersion agree on the sign, and span 0.41 eV, or 51% of r²SCAN+rVV10's value. RPBE, without dispersion, has the opposite sign to r²SCAN+rVV10.", "zero_point_term_to_add_eV": {"r²SCAN+rVV10": 0.05}}, {"quantity": "reverse barrier", "definition": "The energy of the saddle less that of the path's end.", "eV": {"r²SCAN+rVV10": 1.38, "HSE06-D3(BJ)": 1.4, "rev-vdW-DF2": 1.35, "RPBE": 1.35, "ωB97M-V": 1.41}, "agreement": "The slab's 4 methods with dispersion span 0.06 eV, or 4% of r²SCAN+rVV10's value.", "zero_point_term_to_add_eV": {"r²SCAN+rVV10": -0.01}}, {"quantity": "largest rise", "definition": "Each method's own largest rise from one state to a later one, between the reactants and the products, among the states that it calculated. In r²SCAN+rVV10 it's from the path's end to the products apart.", "eV": {"r²SCAN+rVV10": 2.58, "HSE06-D3(BJ)": 2.45, "rev-vdW-DF2": 2.16, "RPBE": 1.19, "ωB97M-V": 2.55}, "agreement": "The slab's 4 methods with dispersion span 0.42 eV, or 16% of r²SCAN+rVV10's value.", "zero_point_term_to_add_eV": {"r²SCAN+rVV10": -0.08}}, {"quantity": "adsorption energy", "definition": "The energy of the adsorbed complex less that of the reactants apart. It's negative where the gas binds. That state is a chemically bound adduct, with Al105–F42 formed. Only places near the reacting sites were searched.", "eV": {"r²SCAN+rVV10": -2.01, "HSE06-D3(BJ)": -2.01, "rev-vdW-DF2": -1.64, "RPBE": -0.46, "ωB97M-V": -2.02}, "agreement": "The slab's 4 methods with dispersion agree on the sign, and span 0.38 eV, or 19% of r²SCAN+rVV10's value. RPBE, without dispersion, has the same sign as r²SCAN+rVV10.", "zero_point_term_to_add_eV": {"r²SCAN+rVV10": 0.05}}, {"quantity": "reaction energy", "definition": "The energy of the products apart less that of the reactants apart. It's negative where the step releases energy. The surface after was relaxed from this path's end, and may not be in its lowest form.", "eV": {"r²SCAN+rVV10": 0.4, "HSE06-D3(BJ)": 0.39, "rev-vdW-DF2": 0.42, "RPBE": 0.5, "ωB97M-V": 0.37}, "agreement": "The slab's 4 methods with dispersion agree on the sign, and span 0.05 eV, or 12% of r²SCAN+rVV10's value. RPBE, without dispersion, has the same sign as r²SCAN+rVV10.", "zero_point_term_to_add_eV": {"r²SCAN+rVV10": -0.02}}, {"quantity": "reaction energy before anything leaves", "definition": "The energy of the path's end less that of the reactants apart.", "eV": {"r²SCAN+rVV10": -2.18, "HSE06-D3(BJ)": -2.06, "rev-vdW-DF2": -1.74, "RPBE": -0.62, "ωB97M-V": -2.18}, "agreement": "The slab's 4 methods with dispersion agree on the sign, and span 0.44 eV, or 20% of r²SCAN+rVV10's value. RPBE, without dispersion, has the same sign as r²SCAN+rVV10.", "zero_point_term_to_add_eV": {"r²SCAN+rVV10": 0.06}}, {"quantity": "desorption energy of what leaves", "definition": "The energy of the products apart less that of the path's end. It includes the surface's relaxation afterwards, and no barrier to it was searched for.", "eV": {"r²SCAN+rVV10": 2.58, "HSE06-D3(BJ)": 2.45, "rev-vdW-DF2": 2.16, "RPBE": 1.12, "ωB97M-V": 2.55}, "agreement": "The slab's 4 methods with dispersion agree on the sign, and span 0.42 eV, or 16% of r²SCAN+rVV10's value. RPBE, without dispersion, has the same sign as r²SCAN+rVV10.", "zero_point_term_to_add_eV": {"r²SCAN+rVV10": -0.08}}, {"quantity": "reaction energy once the surface has settled", "definition": "The same equation's energy, with the surface after in the lowest form that a separate search found for the ligand on that atom. It was relaxed by DFT, at a cutoff of 570 eV throughout, and no path to it was calculated. This record's doubts don't cover that form. It counts from the lower form of the starting surface, and not from the path's own. Any moves count from a rebuilt surface, 0.24 eV below the prepared one in r²SCAN+rVV10, in which the Hf atom has moved 2.1 Å and has 6 F and 1 O as neighbours. r²SCAN+rVV10 chose those forms, and in RPBE the path's own starting surface is lower, and in RPBE the path's own product is lower.", "eV": {"r²SCAN+rVV10": 0.42, "rev-vdW-DF2": 0.44, "RPBE": 0.51, "HSE06-D3(BJ)": 0.42, "ωB97M-V": 0.4}, "agreement": "The slab's 4 methods with dispersion agree on the sign, and span 0.04 eV, or 10% of r²SCAN+rVV10's value. RPBE, without dispersion, has the same sign as r²SCAN+rVV10."}], "rate_constants": {"about": "log₁₀ of rates in s⁻¹ over one saddle at one site, by harmonic transition-state theory. Each takes its method's energies, and r²SCAN+rVV10's quantum vibrations of the atoms that the zero-point terms cover, with those under 50 cm⁻¹ raised to that. The spread is that of the methods with dispersion. It isn't the whole error, since tunnelling, other paths, anharmonic motion and the other atoms' entropy are left out. None is given where a barrier is too low for the theory, or from a molecule that the method binds by under 3kT. They haven't been checked against measurements, and aren't rates of growth or etching.", "tables": [{"of": "From the gas over the saddle. It's for a free site and an ideal gas at 1 Torr, and holds while adsorbed molecules mostly desorb again. None is given where they would mostly fill the site. The products lie above this saddle, so the whole step can be far slower.", "rates": [{"celsius": 350, "log10_per_second": {"r²SCAN+rVV10": null, "HSE06-D3(BJ)": null, "rev-vdW-DF2": 1.3, "RPBE": -7.8, "ωB97M-V": null}}]}, {"of": "From the adsorbed complex over the saddle. The molecule can desorb instead, so this doesn't rank gases by how readily they react. The products lie above this saddle, so the whole step can be far slower.", "rates": [{"celsius": 150, "log10_per_second": {"r²SCAN+rVV10": -2.5, "HSE06-D3(BJ)": -4.1, "rev-vdW-DF2": -3.0, "RPBE": -2.2, "ωB97M-V": -2.9}, "spread_in_decades": 1.6}, {"celsius": 250, "log10_per_second": {"r²SCAN+rVV10": 0.2, "HSE06-D3(BJ)": -1.0, "rev-vdW-DF2": -0.2, "RPBE": 0.5, "ωB97M-V": -0.1}, "spread_in_decades": 1.2}, {"celsius": 350, "log10_per_second": {"r²SCAN+rVV10": 2.1, "HSE06-D3(BJ)": 1.0, "rev-vdW-DF2": 1.7, "RPBE": 2.3, "ωB97M-V": 1.8}, "spread_in_decades": 1.1}]}, {"of": "Backwards from the path's end over the saddle. The molecule can desorb instead, so this doesn't rank gases by how readily they react.", "rates": [{"celsius": 150, "log10_per_second": {"r²SCAN+rVV10": -3.4, "HSE06-D3(BJ)": -3.7, "rev-vdW-DF2": -3.1, "RPBE": -3.1, "ωB97M-V": -3.8}, "spread_in_decades": 0.7}, {"celsius": 250, "log10_per_second": {"r²SCAN+rVV10": -0.3, "HSE06-D3(BJ)": -0.5, "rev-vdW-DF2": -0.1, "RPBE": -0.1, "ωB97M-V": -0.6}, "spread_in_decades": 0.5}, {"celsius": 350, "log10_per_second": {"r²SCAN+rVV10": 1.8, "HSE06-D3(BJ)": 1.6, "rev-vdW-DF2": 2.0, "RPBE": 2.0, "ωB97M-V": 1.6}, "spread_in_decades": 0.4}]}]}, "notes": ["The bond Al105–F48 is already made at the path's start, so the reagent is chemically bound there, and any barrier to that bond's forming is unknown."], "states": {"about": "All of these are r²SCAN+rVV10's, unless a key names another method. An atom's number is its place in the cell, and a bonded neighbour is any atom within about 1.3 times the sum of the covalent radii, which at a saddle can be a mere contact. Energies count from the surface before the step, with any arriving gas far away. An imaginary wavenumber is from DFT's curvature along a direction that the optimiser's model gave, so its size is a lower limit. Stiff vibrations are the harmonic ones above 1300 cm⁻¹, of the atoms around the reacting bonds alone. A slab's gap and edges are those of the whole thin slab at its k-points, surface states and underside included, so they aren't the material's own. Where a molecule has no bound empty level, its LUMO is a state of its box. The dipole is the whole cell's, and is positive where its positive end is on top.", "in_order": [{"state": "the surface before the step", "is": "a minimum", "lengths_Å": {"F48–Hf59": 1.87}, "bonded_neighbours_Å": {"F48": "Hf59 1.87", "Hf59": "F48 1.87, F14 2.01, F25 2.02, F28 2.05, F40 2.07, F46 2.12"}, "bader_charges_e": {"F48": -0.66, "Hf59": 2.9}, "gap_eV": {"r²SCAN+rVV10": 5.26, "HSE06-D3(BJ)": 6.54}, "band_edges_from_the_vacuum_eV": {"r²SCAN+rVV10": {"highest_filled": -8.98, "lowest_empty": -3.72}, "HSE06-D3(BJ)": {"highest_filled": -9.8, "lowest_empty": -3.26}}, "dipole_e_Å": -0.28}, {"state": "the arriving gas", "is": "a molecule of AlC₂H₆Cl", "lengths_Å": {"Al105–C107": 1.94}, "bonded_neighbours_Å": {"Al105": "C111 1.94, C107 1.94, Cl106 2.11", "C107": "H108 1.09, H110 1.09, H109 1.09, Al105 1.94"}, "bader_charges_e": {"Al105": 2.36, "C107": -0.77}, "homo_lumo_gap_eV": {"r²SCAN+rVV10": 5.82, "HSE06-D3(BJ)": 6.49}}, {"state": "the adsorbed complex", "is": "a minimum off the path, the lowest that was found with the gas whole, which may lie at another site", "energy_eV": -2.01, "lengths_Å": {"Al105–C107": 1.94, "Al105–F42": 1.82, "Cl106–Hf53": 2.6}, "bonded_neighbours_Å": {"F42": "Al105 1.82, Hf60 2.12", "Hf53": "O104 1.98, O90 2.01, O89 2.06, O103 2.16, F13 2.04, Cl106 2.60", "Al105": "F42 1.82, C111 1.93, C107 1.94, Cl106 2.42", "Cl106": "Al105 2.42, Hf53 2.60", "C107": "H109 1.09, H110 1.09, H108 1.10, Al105 1.94"}, "bader_charges_e": {"F42": -0.85, "Hf53": 2.72, "Al105": 2.42, "Cl106": -0.78, "C107": -0.75, "sum over the atoms from the gas": 0.15}, "gap_eV": {"r²SCAN+rVV10": 3.48, "HSE06-D3(BJ)": 4.58}, "dipole_e_Å": -0.1, "other_bonds_since_the_reactants": "F13–Hf75, F42–Al105 and Hf53–Cl106 formed"}, {"state": "the path's start", "is": "a minimum", "energy_eV": -0.96, "lengths_Å": {"C107–Hf59": 2.43, "Al105–F48": 1.79, "Al105–C107": 2.09, "F48–Hf59": 2.08}}, {"state": "the saddle", "is": "a saddle", "energy_eV": -0.8, "lengths_Å": {"C107–Hf59": 2.28, "Al105–F48": 1.76, "Al105–C107": 2.28, "F48–Hf59": 2.12}, "angles_deg": {"Al105–C107–Hf59": 86, "F48–Hf59–C107": 80, "C107–Al105–F48": 88, "Hf59–F48–Al105": 106}, "imaginary_wavenumber_per_cm": 69, "bonded_neighbours_Å": {"F48": "Al105 1.76, Hf59 2.12", "Hf59": "F14 2.05, F46 2.06, F25 2.08, F28 2.11, F40 2.11, F48 2.12, C107 2.28", "Al105": "F48 1.76, C111 1.92, C107 2.28, Cl106 2.11", "C107": "H110 1.10, H109 1.10, H108 1.11, Al105 2.28, Hf59 2.28"}, "bader_charges_e": {"F48": -0.85, "Hf59": 2.85, "Al105": 2.46, "C107": -0.77}, "gap_eV": {"r²SCAN+rVV10": 4.23, "HSE06-D3(BJ)": 5.34}, "dipole_e_Å": 0.14}, {"state": "the path's end", "is": "a minimum", "energy_eV": -2.18, "lengths_Å": {"C107–Hf59": 2.18, "Al105–F48": 1.73, "Al105–C107": 4.28, "F48–Hf59": 2.19}, "bonded_neighbours_Å": {"F48": "Al105 1.73, Hf59 2.19", "Hf59": "F14 2.06, F25 2.06, F28 2.10, F40 2.17, F48 2.19, F46 2.20, C107 2.18", "Al105": "F48 1.73, F13 1.76, C111 1.91, Cl106 2.21", "C107": "H108 1.09, H110 1.10, H109 1.10, Hf59 2.18"}, "bader_charges_e": {"F48": -0.86, "Hf59": 2.77, "Al105": 2.5, "C107": -0.49}, "gap_eV": {"r²SCAN+rVV10": 4.35, "HSE06-D3(BJ)": 5.5}, "dipole_e_Å": 0.37, "other_bonds_since_the_reactants": "F13–Al105 and Hf53–Cl106 formed"}, {"state": "the surface after the step", "is": "a minimum", "lengths_Å": {"C107–Hf59": 2.16}, "stiff_vibrations_per_cm": [1402, 1411, 2992, 3071, 3084], "bonded_neighbours_Å": {"Hf59": "F14 2.00, F25 2.03, F28 2.05, F40 2.08, F46 2.19, C107 2.16", "C107": "H110 1.09, H108 1.09, H109 1.10, Hf59 2.16"}, "bader_charges_e": {"Hf59": 2.77, "C107": -0.56}, "gap_eV": {"r²SCAN+rVV10": 4.41, "HSE06-D3(BJ)": 5.56}, "band_edges_from_the_vacuum_eV": {"r²SCAN+rVV10": {"highest_filled": -7.81, "lowest_empty": -3.4}, "HSE06-D3(BJ)": {"highest_filled": -8.49, "lowest_empty": -2.93}}, "dipole_e_Å": -0.02}, {"state": "the leaving gas", "is": "a molecule of AlCH₃ClF", "lengths_Å": {"Al105–F48": 1.64}, "stiff_vibrations_per_cm": [1443, 1443, 3032, 3100, 3123], "bonded_neighbours_Å": {"F48": "Al105 1.64", "Al105": "F48 1.64, C111 1.92, Cl106 2.09"}, "bader_charges_e": {"F48": -0.89, "Al105": 2.44}, "homo_lumo_gap_eV": {"r²SCAN+rVV10": 6.89, "HSE06-D3(BJ)": 7.41}}]}, "structures": {"about": "Positions in Å of the reacting groups and the atoms that hold them, with the vacuum along +z. The minima and saddles are r²SCAN+rVV10's. The slab is periodic in its plane, so two bonded atoms may be printed a cell apart.", "the path's start": "F13 -8.03 10.27 16.19; F14 -1.88 12.42 15.19; F25 -4.32 9.40 15.65; F28 -4.60 12.72 15.07; F40 -1.78 9.99 16.17; F46 -3.08 10.43 13.94; F48 -5.04 11.24 17.14; Hf53 -8.07 9.23 14.58; Hf59 -3.41 11.23 15.85; Al105 -4.27 11.55 18.72; Cl106 -3.64 9.63 19.34; C107 -2.57 12.38 17.82; H108 -2.61 13.38 17.37; H109 -2.47 12.61 18.90; H110 -1.59 11.95 17.62; C111 -5.29 12.79 19.79; H112 -4.79 13.02 20.73; H113 -5.45 13.73 19.26; H114 -6.27 12.38 20.03", "the saddle": "F13 -8.06 10.42 16.16; F14 -1.88 12.49 15.32; F25 -4.16 9.30 15.59; F28 -4.42 13.09 15.07; F40 -1.80 10.11 16.09; F46 -3.12 10.42 13.80; F48 -5.62 11.21 15.81; Hf53 -8.07 9.26 14.60; Hf59 -3.50 11.27 15.64; Al105 -5.95 11.05 17.53; Cl106 -6.08 9.03 18.13; C107 -3.74 11.42 17.91; H108 -3.13 12.35 17.82; H109 -4.28 11.63 18.84; H110 -3.06 10.61 18.18; C111 -6.88 12.55 18.30; H112 -6.75 12.61 19.38; H113 -6.54 13.49 17.87; H114 -7.95 12.47 18.11", "the path's end": "F13 -7.96 11.09 15.71; F14 -1.89 12.45 15.23; F25 -4.30 9.41 15.66; F28 -4.60 12.89 15.08; F40 -1.78 9.97 16.09; F46 -3.01 10.35 13.89; F48 -5.45 11.31 16.78; Hf53 -8.07 9.23 14.59; Hf59 -3.48 11.29 15.82; Al105 -7.07 10.92 17.22; Cl106 -7.16 8.72 17.07; C107 -2.93 11.75 17.88; H108 -1.86 11.89 18.04; H109 -3.45 12.67 18.18; H110 -3.27 10.96 18.55; C111 -7.77 11.85 18.74; H112 -7.12 11.77 19.60; H113 -7.89 12.92 18.52; H114 -8.75 11.46 19.02"}, "notes_on_the_results": {"doubts": ["The path's start lies 1.06 eV above the adsorbed complex. No path up to it was converged, so a higher saddle may lie there.", "DFT also converged a saddle 0.45 eV lower, on a proposed path that it didn't follow. That may belong to only a part of the step or lead to a poorer product, or the barrier may be that much lower.", "In the adsorbed complex, from which the barrier counts, the gas is bonded to F42 and Hf53 and not to the reacting site. In r²SCAN+rVV10 1.06 eV of that value is its move from there to the path's start."]}, "run_times": ["search for a molecule's low forms with the learned potential OrbMol-v2, 2 runs (7 to 10 atoms): 16 to 21 s each on 8 vCPUs (AMD EPYC).", "search for the step's paths with the learned potential PET-MAD and D3(BJ) (114 atoms): 6,336 s on 16 vCPUs (Intel Xeon).", "r²SCAN+rVV10 relaxation, with the learned potential PET-MAD choosing the steps, 11 runs (104 to 114 atoms): 48 to 201 s each on 16 vCPUs (AMD EPYC, AMD EPYC 9755, Intel Xeon, Intel Xeon 6975P-C).", "r²SCAN+rVV10 single point, with a search for lower electronic states, 14 runs (104 to 114 atoms): 94 to 419 s each on 16 vCPUs (AMD EPYC, AMD EPYC 9755, Intel Xeon).", "r²SCAN+rVV10 relaxation of a molecule in the DFT code, with the learned potential PET-MAD choosing the steps, 3 runs (7 to 10 atoms): 19 to 35 s each on 8 vCPUs (AMD EPYC).", "r²SCAN+rVV10 single point of a molecule in the DFT code, with a search for lower electronic states, 5 runs (7 to 10 atoms): 25 to 54 s each on 8 vCPUs (AMD EPYC).", "r²SCAN+rVV10 search for saddles and their ends in the DFT code, with the learned potential PET-MAD choosing the steps (114 atoms): 1,510 s on 16 vCPUs (AMD EPYC).", "rev-vdW-DF2 single point of a molecule in the DFT code, with a search for lower electronic states, 4 runs (7 to 10 atoms): 18 to 37 s each on 8 vCPUs (AMD EPYC).", "RPBE single point of a molecule in the DFT code, with a search for lower electronic states, 4 runs (7 to 10 atoms): 11 to 24 s each on 8 vCPUs (AMD EPYC).", "HSE06-D3(BJ) single point of a molecule in the DFT code, with a search for lower electronic states, 4 runs (7 to 10 atoms): 25 to 42 s each on 8 vCPUs (AMD EPYC).", "ωB97M-V single point of a molecule in the DFT code, with a search for lower electronic states, 2 runs (7 to 10 atoms): 50 to 68 s each on 8 vCPUs (AMD EPYC).", "rev-vdW-DF2 single point, with a search for lower electronic states, 3 runs (104 to 107 atoms): 120 to 167 s each on 16 vCPUs (AMD EPYC 9755, Intel Xeon).", "RPBE single point, with a search for lower electronic states, 3 runs (104 to 107 atoms): 43 to 126 s each on 16 vCPUs (AMD EPYC, AMD EPYC 9755).", "HSE06-D3(BJ) single point, with a search for lower electronic states (104 atoms): 17 s on one H200.", "ωB97M-V single point, with a search for lower electronic states (104 atoms): 42 s on one H200.", "rev-vdW-DF2 single points on 4 structures in the DFT code, with a search for lower electronic states (114 atoms): 294 s on 16 vCPUs (AMD EPYC).", "RPBE single points on 4 structures in the DFT code, with a search for lower electronic states (114 atoms): 225 s on 16 vCPUs (AMD EPYC).", "HSE06-D3(BJ) single points on 4 structures in the DFT code, with a search for lower electronic states (114 atoms): 75 s on one H200.", "ωB97M-V single points on 4 structures in the DFT code, with a search for lower electronic states (114 atoms): 196 s on one H200.", "r²SCAN+rVV10 force constants by finite differences in the DFT code, 5 runs (104 to 114 atoms): 546 to 3,012 s each on 16 vCPUs (AMD EPYC, Intel Xeon).", "r²SCAN+rVV10 force constants by finite differences in the DFT code, 2 runs (7 to 10 atoms): 164 to 241 s each on 8 vCPUs (AMD EPYC).", "search for bound states with the learned potential PET-MAD and D3(BJ) (114 atoms): 330 s on 16 vCPUs (Intel Xeon).", "search for low forms with the learned potential PET-MAD and D3(BJ), 3 runs (99 to 107 atoms): 1,295 to 4,129 s each on 16 vCPUs (AMD EPYC, Intel Xeon).", "search for low forms with the learned potential PET-MAD and D3(BJ) (104 atoms): 1,740 s on 32 vCPUs (AMD EPYC).", "HSE06-D3(BJ) single point, with a search for lower electronic states, 2 runs (104 to 107 atoms): 24 to 27 s each on one H100.", "ωB97M-V single point, with a search for lower electronic states, 2 runs (104 to 107 atoms): 55 to 65 s each on one H100.", "r²SCAN+rVV10 relaxation of a molecule in the DFT code, with the learned potential OrbMol-v2 choosing the steps, 2 runs (7 to 10 atoms): 19 to 20 s each on 16 vCPUs (AMD EPYC).", "a run of the DFT code that needed more memory, 2 runs (7 to 10 atoms): 33 to 47 s each on 8 vCPUs (AMD EPYC).", "ωB97M-V single point of a molecule in the DFT code, with a search for lower electronic states, 2 runs (7 to 10 atoms): 16 to 17 s each on one H200."]}